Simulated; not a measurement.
{"material": "amorphous SiO₂/largely crystalline HfO₂ with an oxide layer of Ho", "family": "dipole layers between amorphous silica and largely crystalline hafnia", "design": {"dopant": "Ho", "codopant": null, "share": 50}, "added_cations_1e14_per_cm2": {"Ho": 7.26}, "method": "Learned potentials made this structure. NEP89 quenched the two films, and PET-MAD relaxed them, and then, with every mass set to 25 u, melted the middle of the stack at 5000 K, held it at 3200 K for 4.5 ps, cooled it to 1400 K in 9 ps and then to 100 K, and relaxed it. r²SCAN in our DFT code at 500 eV (PAW, Γ point, dipole correction) then relaxed it for up to 12 steps, towards 0.12 eV/Å. Atoms tagged 0 stayed where the potentials put them, and those tagged 2 moved as one body. The undoped stacks' and crystalline oxides' values were calculated beforehand in our DFT code, with the same PAW files. A threshold shift is the vacuum step of a blank, which is the same stack with a layer of HfO₂, less this stack's. The learned potential is poor for open 4f shells, so it melted Y in place of Ho, and only the DFT relaxation tells the two apart. There Ho is trivalent, with its 4f electrons held in the core, so their levels are left out of the gap.", "check_against_measurements": "This method missed its check: for six elements, differences between mean shifts were 0.32 V off, where 0.25 was allowed and predicting no change gives 0.44. That supports a large change's direction, and not its size. The other quantities are unchecked. No measured shift was compared for Ho.", "limits": "There is no silicon channel, gate metal or fixed charge, and the layer was put at the interface by hand. The potentials have no explicit long-range electrostatics. PET-MAD's energies favour large dipoles more than r²SCAN's do, so it probably exaggerates differences between layers. The slab's free faces can set its gap. The melt's height is fixed by an assumed volume for each oxide, which the added thickness mostly repeats.", "note": "This is one small glass. Its step scatters from glass to glass by 0.6 to 1.2 V, depending on the layer, so only the mean of many is a prediction. A state's shares are as our DFT code divides it among the atoms, and another division would give other shares.", "caution": "Some of these results are doubtful; see the notes after them.", "zero_of_the_shifts": "The blank only adds HfO₂ to HfO₂, which should shift nothing, yet its vacuum step lies 0.26 ± 0.05 V from that of the stack with no layer, for an unknown cause. So the zero of these shifts is unsure by about that much, and those from the blank were mostly more negative than the measured ones.", "threshold_shift_of_all_cells_V": {"mean": -0.288, "standard_error": 0.065, "cells": 128, "mean_from_the_stack_with_no_layer": -0.023}, "r2SCAN": {"vacuum_step_hafnia_less_silica_eV": -0.501, "slab_gap_eV": 4.265, "highest_filled_state_shares": {"Si": 0.01, "O": 0.95, "Hf": 0.03, "Ho": 0.02}, "lowest_empty_state_shares": {"Si": 0.01, "O": 0.43, "Hf": 0.52, "Ho": 0.05}, "threshold_shift_V": -0.46, "largest_force_left_eV_per_angstrom": 0.546, "dopants": {"Ho": {"effective_coordination_number": 5.24, "oxygen_bond_angstrom": 2.244, "share_of_its_oxygens_on_Si": 0.44, "share_of_its_oxygens_on_Hf": 0.69}}, "Si_O_Si_bridges": 41, "oxygens_on_one_Si": 14, "O_O_bonds": 0}, "structure_from_the_learned_potentials": {"cell_angstrom": [10.5, 10.5, 29.0], "elements": "Si O Si O O Si Si O Si O O O O Si O Si O O O O Si O Si O O Si Si Si O O O O Si O O Si O O O Si O O O Si O Si O O O O O O O Si Si O O O O O O O Si Si Si O Si O O Si O O Hf Hf Hf Hf Hf O O O Hf Hf O Hf Hf O O O O O O Hf O O O O O O Hf Hf O Hf O O O O O O Hf O O O Hf O Hf O Hf Hf O O O O O Hf O Hf O O O O O Hf Hf O Hf Hf O O O O O O O O Ho O O Ho O Ho Ho Ho O O O O Ho O O Ho O O O Ho", "tags": "11110010100100000000010111100001010100101010001010110011000111111111001122212222211122112112121211111212111212122212112122121212122112212111212211111111111111111111", "positions_angstrom": [[7.058, 4.772, 8.965], [3.285, 9.73, 13.934], [2.97, 0.659, 14.73], [1.778, 0.264, 15.793], [0.617, 8.298, 5.635], [5.634, 7.336, 8.315], [4.894, 3.263, 10.628], [6.863, 6.361, 8.765], [9.581, 9.388, 11.779], [8.092, 10.269, 7.711], [0.619, 5.64, 5.77], [4.84, 8.026, 9.535], [3.835, 1.949, 5.144], [0.667, 4.243, 6.6], [4.625, 6.351, 7.489], [8.202, 0.136, 6.116], [4.425, 3.103, 7.386], [7.179, 9.641, 5.304], [0.771, 4.534, 8.199], [8.822, 2.155, 8.345], [4.677, 1.736, 8.224], [5.698, 4.182, 9.567], [8.435, 2.931, 6.978], [2.417, 9.214, 9.847], [4.189, 0.773, 15.89], [2.893, 5.711, 11.395], [4.759, 9.548, 13.183], [1.352, 7.004, 6.23], [7.817, 1.752, 5.993], [5.42, 7.312, 5.143], [9.778, 3.491, 6.278], [10.261, 9.104, 10.253], [3.579, 0.453, 5.787], [10.165, 3.028, 10.832], [2.006, 3.444, 6.168], [3.74, 8.557, 10.59], [9.753, 10.49, 5.636], [1.272, 7.04, 7.864], [3.382, 7.275, 11.555], [5.799, 8.831, 5.709], [4.492, 9.648, 11.564], [2.869, 7.014, 5.682], [9.986, 0.568, 12.074], [7.788, 0.97, 8.759], [6.238, 1.427, 8.548], [0.658, 9.84, 6.132], [8.194, 4.514, 10.079], [2.009, 0.063, 5.578], [10.433, 5.796, 10.212], [0.725, 9.852, 7.741], [8.392, 0.972, 10.274], [7.995, 9.433, 11.922], [3.978, 0.544, 7.365], [3.627, 3.347, 5.99], [0.972, 3.672, 16.214], [0.728, 0.902, 9.752], [5.976, 8.555, 7.302], [4.214, 4.76, 5.391], [7.401, 4.099, 7.501], [1.966, 5.41, 12.673], [0.352, 5.151, 15.758], [4.079, 2.153, 9.702], [9.572, 4.565, 10.919], [1.072, 5.866, 9.029], [10.03, 1.442, 10.685], [5.735, 0.229, 13.748], [0.949, 9.815, 9.37], [9.458, 4.836, 12.501], [4.566, 9.791, 5.226], [4.319, 6.324, 5.886], [10.454, 2.651, 15.372], [2.446, 5.699, 9.839], [6.828, 4.357, 22.325], [9.416, 2.604, 23.424], [4.165, 9.606, 23.417], [7.876, 6.339, 16.584], [9.418, 9.604, 23.421], [8.269, 0.858, 23.849], [5.419, 6.105, 21.841], [2.697, 6.106, 22.036], [1.582, 4.357, 22.328], [5.827, 6.158, 19.437], [4.193, 4.75, 19.166], [0.545, 9.494, 19.554], [9.415, 6.103, 23.423], [5.459, 4.36, 23.8], [7.68, 2.046, 14.144], [1.66, 4.32, 20.236], [0.209, 7.859, 23.79], [6.086, 2.751, 17.851], [6.217, 9.383, 18.118], [1.582, 7.858, 22.32], [1.555, 7.812, 20.279], [8.267, 4.357, 23.852], [3.834, 0.224, 18.974], [0.208, 4.352, 23.798], [1.603, 8.782, 17.844], [8.345, 6.051, 14.687], [2.53, 6.062, 19.402], [3.14, 9.959, 17.26], [5.148, 8.084, 13.662], [6.831, 7.852, 22.322], [8.22, 4.345, 16.72], [2.695, 2.609, 22.04], [7.962, 6.023, 18.768], [8.898, 2.085, 19.011], [5.327, 3.236, 15.162], [0.17, 2.599, 21.842], [7.875, 3.74, 18.636], [7.949, 6.103, 22.03], [6.63, 7.841, 20.283], [5.416, 2.615, 21.84], [6.832, 0.857, 22.322], [2.694, 9.608, 22.028], [5.203, 9.31, 19.724], [5.458, 0.858, 23.789], [0.882, 7.024, 16.839], [6.196, 1.511, 15.52], [8.269, 7.85, 23.849], [0.819, 3.201, 17.762], [7.944, 2.609, 22.035], [3.018, 7.861, 23.847], [6.415, 0.729, 20.166], [4.165, 2.608, 23.426], [5.93, 6.106, 17.351], [1.579, 0.857, 22.322], [9.346, 8.477, 19.694], [3.018, 0.855, 23.848], [1.132, 0.918, 20.141], [0.167, 9.608, 21.836], [5.459, 7.857, 23.793], [3.627, 7.506, 14.844], [0.272, 2.812, 19.65], [3.018, 4.36, 23.857], [4.167, 6.108, 23.426], [9.558, 6.439, 19.959], [5.418, 9.603, 21.833], [0.479, 6.184, 18.667], [9.452, 7.569, 16.7], [9.42, 4.344, 19.947], [0.174, 6.102, 21.843], [1.598, 7.472, 14.977], [0.209, 0.852, 23.796], [7.941, 9.604, 22.04], [9.992, 0.591, 15.99], [2.838, 1.801, 13.664], [2.65, 6.042, 17.408], [7.966, 0.012, 18.605], [10.117, 10.452, 17.971], [4.971, 2.414, 19.669], [3.602, 3.793, 13.799], [8.758, 3.91, 14.575], [5.778, 2.519, 11.715], [4.177, 7.461, 19.504], [7.825, 0.737, 16.481], [4.145, 5.656, 14.887], [7.228, 0.959, 12.31], [3.956, 4.4, 11.477], [2.526, 3.59, 15.788], [0.04, 6.521, 13.636], [4.026, 8.457, 16.479], [6.562, 4.263, 20.142], [10.311, 8.432, 12.822], [4.384, 4.582, 16.82]]}, "structure_after_r2SCAN": {"cell_angstrom": [10.5, 10.5, 29.0], "elements": "Si O Si O O Si Si O Si O O O O Si O Si O O O O Si O Si O O Si Si Si O O O O Si O O Si O O O Si O O O Si O Si O O O O O O O Si Si O O O O O O O Si Si Si O Si O O Si O O Hf Hf Hf Hf Hf O O O Hf Hf O Hf Hf O O O O O O Hf O O O O O O Hf Hf O Hf O O O O O O Hf O O O Hf O Hf O Hf Hf O O O O O Hf O Hf O O O O O Hf Hf O Hf Hf O O O O O O O O Ho O O Ho O Ho Ho Ho O O O O Ho O O Ho O O O Ho", "tags": "11110010100100000000010111100001010100101010001010110011000111111111001122212222211122112112121211111212111212122212112122121212122112212111212211111111111111111111", "positions_angstrom": [[7.066, 4.768, 8.964], [3.333, 9.487, 13.92], [3.013, 0.422, 14.721], [1.832, 0.025, 15.807], [0.617, 8.298, 5.635], [5.634, 7.336, 8.315], [4.853, 3.257, 10.637], [6.863, 6.361, 8.765], [9.575, 9.318, 11.736], [8.092, 10.269, 7.711], [0.619, 5.64, 5.77], [4.833, 8.015, 9.525], [3.835, 1.949, 5.144], [0.667, 4.243, 6.6], [4.625, 6.351, 7.489], [8.202, 0.136, 6.116], [4.425, 3.103, 7.386], [7.179, 9.641, 5.304], [0.771, 4.534, 8.199], [8.822, 2.155, 8.345], [4.677, 1.736, 8.224], [5.744, 4.134, 9.616], [8.435, 2.931, 6.978], [2.412, 9.188, 9.837], [4.268, 0.487, 15.863], [2.837, 5.69, 11.365], [4.801, 9.358, 13.152], [1.352, 7.004, 6.23], [7.817, 1.752, 5.993], [5.42, 7.312, 5.143], [9.778, 3.491, 6.278], [10.243, 9.069, 10.193], [3.579, 0.453, 5.787], [10.183, 2.979, 10.788], [2.006, 3.444, 6.168], [3.725, 8.525, 10.584], [9.753, 10.49, 5.636], [1.272, 7.04, 7.864], [3.369, 7.24, 11.542], [5.799, 8.831, 5.709], [4.498, 9.599, 11.55], [2.869, 7.014, 5.682], [10.0, 0.482, 12.032], [7.788, 0.97, 8.759], [6.238, 1.427, 8.548], [0.658, 9.84, 6.132], [8.236, 4.492, 10.02], [2.009, 0.063, 5.578], [10.45, 5.78, 10.193], [0.725, 9.852, 7.741], [8.363, 0.977, 10.28], [7.988, 9.388, 11.856], [3.978, 0.544, 7.365], [3.627, 3.347, 5.99], [1.127, 3.329, 15.918], [0.73, 0.877, 9.739], [5.976, 8.555, 7.302], [4.214, 4.76, 5.391], [7.401, 4.099, 7.501], [1.806, 5.435, 12.541], [0.484, 4.818, 15.652], [4.076, 2.139, 9.697], [9.608, 4.52, 10.865], [1.083, 5.867, 9.019], [10.029, 1.392, 10.683], [5.791, 0.008, 13.729], [0.946, 9.793, 9.364], [9.45, 4.755, 12.434], [4.566, 9.791, 5.226], [4.319, 6.324, 5.886], [10.649, 2.43, 14.946], [2.478, 5.703, 9.781], [6.972, 3.719, 22.126], [9.559, 1.966, 23.224], [4.309, 8.968, 23.217], [7.988, 5.914, 16.519], [9.561, 8.966, 23.222], [8.412, 0.22, 23.65], [5.563, 5.467, 21.641], [2.841, 5.468, 21.836], [1.725, 3.719, 22.128], [5.959, 5.534, 19.308], [4.324, 4.15, 18.944], [0.654, 8.88, 19.438], [9.558, 5.465, 23.223], [5.603, 3.722, 23.6], [7.718, 1.851, 14.099], [1.811, 3.66, 20.006], [0.353, 7.221, 23.59], [6.292, 2.125, 17.603], [6.405, 8.687, 17.921], [1.726, 7.219, 22.12], [1.67, 7.149, 20.098], [8.411, 3.719, 23.652], [4.075, -0.289, 18.812], [0.352, 3.714, 23.598], [1.796, 8.289, 17.772], [8.443, 5.77, 14.629], [2.674, 5.477, 19.228], [3.227, 9.542, 17.128], [5.2, 7.863, 13.504], [6.974, 7.214, 22.122], [8.365, 3.88, 16.529], [2.838, 1.971, 21.84], [8.099, 5.381, 18.657], [9.181, 1.529, 18.449], [5.452, 2.938, 15.077], [0.314, 1.961, 21.642], [8.036, 3.186, 18.398], [8.093, 5.465, 21.83], [6.775, 7.224, 20.096], [5.56, 1.977, 21.641], [6.976, 0.219, 22.122], [2.838, 8.97, 21.829], [5.364, 8.677, 19.517], [5.602, 0.22, 23.589], [1.002, 6.603, 16.741], [6.321, 1.219, 15.579], [8.412, 7.212, 23.65], [0.861, 2.531, 17.368], [8.088, 1.971, 21.835], [3.162, 7.223, 23.647], [6.631, 0.124, 19.947], [4.309, 1.97, 23.226], [6.057, 5.612, 17.25], [1.723, 0.219, 22.122], [9.483, 7.792, 19.613], [3.162, 0.217, 23.648], [1.288, 0.332, 19.95], [0.311, 8.97, 21.636], [5.603, 7.219, 23.593], [3.671, 7.184, 14.624], [0.444, 2.228, 19.46], [3.162, 3.722, 23.657], [4.31, 5.469, 23.226], [9.73, 5.812, 19.79], [5.561, 8.965, 21.634], [0.631, 5.518, 18.485], [9.569, 7.074, 16.757], [9.548, 3.66, 19.79], [0.318, 5.464, 21.643], [1.64, 7.198, 14.902], [0.352, 0.214, 23.596], [8.085, 8.966, 21.84], [10.166, 0.776, 16.398], [2.927, 1.528, 13.616], [2.8, 5.627, 17.26], [8.083, -0.623, 18.37], [10.222, 9.77, 17.935], [5.17, 1.797, 19.453], [3.947, 3.398, 13.62], [8.911, 3.644, 14.37], [5.598, 2.518, 11.846], [4.32, 6.856, 19.376], [7.978, 0.291, 16.343], [4.214, 5.339, 14.676], [7.173, 0.851, 12.316], [3.896, 4.38, 11.439], [2.695, 3.272, 15.613], [0.018, 6.419, 13.568], [4.112, 8.07, 16.288], [6.691, 3.583, 19.926], [10.295, 8.301, 12.714], [4.454, 4.244, 16.619]]}, "notes_on_the_results": {"known_limit": "Where our DFT code holds a lanthanide's 4f shell in the core, it uses pslibrary's PAW files with an added f projector. That projector was set by agreement with VASP, so a repeat in VASP isn't wholly independent. "}, "run_times": ["melt and quench of 2 cells with the learned potential PET-MAD, 64 runs (164 atoms): 2,412 to 5,199 s each on 4 vCPUs (AMD EPYC, Intel Xeon).", "r²SCAN relaxation in our DFT code, 128 runs (164 atoms): 117 to 1,041 s each on 16 vCPUs (AMD EPYC, Intel Xeon).", "HSE06 single point in our DFT code, 4 runs (164 atoms): 493 to 879 s each on 16 vCPUs (AMD EPYC, Intel Xeon)."]}